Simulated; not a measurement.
{"formula": "Pb4Zr3TiO12", "space_group": "P1", "property": "effective masses", "method": {"name": "r²SCAN without spin–orbit coupling or phonons, as the bare bands' conductivity masses, averaged over each edge's carriers at 300 K", "program": "The DFT code and BoltzTraP2 26.3.1", "known_error": "Without spin–orbit coupling, masses in compounds of Tl, Pb, Bi, Po or At can be far off, and in our tests on two lead chalcogenides were about four times the measured ones or more."}, "notes": ["A carrier's mass is the harmonic mean over directions.", "The distance to the next band is the least at one k-point, among the states within 0.1 eV of the edge.", "Spin–orbit coupling on its heavy atoms can change the masses markedly.", "The calculated cell is nearly 4 copies of a smaller one. That folds the bands, so the next band can be the same one, brought from another wavevector.", "The remaining notes are on the crystal's structure and ground state.", "In a wide-gap oxide of Ti, V, Nb, Ta, Mo or W, the gap in r²SCAN is typically 0 to 15% below the measured edge of absorption, by our tests.", "With spin–orbit coupling a gap in r²SCAN is usually too narrow, so it needn't be nearer the real one than the gap without."], "values": {"electron_mass_mₑ": 2.4, "electron_masses_by_direction_mₑ": {"at 13° from the normal to the bc plane": 1.2, "at 12° from b": 3.0, "at 7° from the normal to the ab plane": 9.8}, "electron_density_of_states_mass_mₑ": 2.7, "effective_density_of_conduction_states_at_300_K_per_cm3": 1.1e+20, "distance_to_the_next_conduction_band_eV": 0.07, "hole_mass_mₑ": 0.88, "hole_masses_by_direction_mₑ": {"at 23° from the normal to the bc plane": 0.6, "at 2° from [1−1−1]": 1.1, "at 29° from [110]": 1.2}, "hole_density_of_states_mass_mₑ": 1.3, "effective_density_of_valence_states_at_300_K_per_cm3": 3.7e+19, "distance_to_the_next_valence_band_eV": 0.43}, "structure": {"cell": {"a": 5.81, "b": 5.876, "c": 10.075, "alpha": 73.4, "beta": 90.15, "gamma": 60.12}, "sites": [["Pb", "1a", 0, 0, 0], ["Pb", "1a", 0.2376, 0.5019, 0.7444], ["Pb", "1a", 0.4798, 0.0087, 0.476], ["Pb", "1a", 0.7277, 0.5178, 0.2364], ["Zr", "1a", 0.1369, 0.6946, 0.3721], ["Zr", "1a", 0.6442, 0.6903, 0.8777], ["Zr", "1a", 0.892, 0.1885, 0.6255], ["Ti", "1a", 0.3901, 0.1994, 0.1219], ["O", "1a", 0.0122, 0.8871, 0.5159], ["O", "1a", 0.0321, 0.3847, 0.0228], ["O", "1a", 0.0361, 0.3901, 0.4848], ["O", "1a", 0.2971, 0.8864, 0.7402], ["O", "1a", 0.3059, 0.9024, 0.2602], ["O", "1a", 0.3111, 0.3876, 0.2541], ["O", "1a", 0.5038, 0.9061, 0.0148], ["O", "1a", 0.5144, 0.39, 0.5116], ["O", "1a", 0.5263, 0.3901, -0.0004], ["O", "1a", 0.7748, 0.9036, 0.2382], ["O", "1a", 0.8227, 0.8853, 0.7706], ["O", "1a", 0.82, 0.3858, 0.7708]], "relaxed_in": "r²SCAN", "starting_structure": "a calculated one from the Materials Project"}, "ground_state": {"method": "r²SCAN", "program": "dft", "energy_above_hull_meV_per_atom": 35, "magnetic_order": "none"}, "run_times": {"this_property": ["r²SCAN single point with band energies, 5 runs (20 atoms, 32 k-points): from 29 s (bands at 99 k-points) to 51 s (bands at 320 k-points) on 16 vCPUs (AMD EPYC), summing to 3.3 min.", "BoltzTraP2, band interpolation and Boltzmann transport (20 atoms, 6 bands, 604 irreducible k-points): 8 s on 4 vCPUs (AMD EPYC).", "Together these used 54 vCPU-minutes."]}}